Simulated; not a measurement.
{"formula": "CaPdAu2", "space_group": "P4/mmm", "property": "optical response and colour of a metal", "method": {"name": "r²SCAN", "program": "dft", "known_error": "In our tests on 21 metals, its reflectance near 633 nm missed the measured one by 4 percentage points in the median, but by 19 to 28 in copper, TiN and AuAl₂, and in an earlier test by 38 in VN."}, "notes": ["The spectrum is that of independent particles, without local fields or spin–orbit coupling. The free electrons' damping isn't calculated, but taken as 0.1 eV. The transitions between bands are smeared by 0.1 eV, and their lifetimes, which would smooth peaks and dips, are left out.", "A reflectance is a flat surface's at normal incidence, and the colour is that of its mirror reflection in daylight. They and ε are means over polarisations. The film is free-standing and has that mean ε, and the sunlight is AM1.5G. The sphere is far smaller than the wavelength, and a value for a range is a mean over photon energy. The dip is the lowest clear local minimum from 390 to 750 nm, and its place is only rough.", "r²SCAN puts the filled d bands of Au too high, so any transitions from them begin too low, in a true metal by some tenths of an eV.", "The lowest plasmon is taken as the first energy at which ε₁ rises through zero with an ε₂ under 2, or under 5 if that zero is sharp."], "caution": "The crystal's structure or ground state is in some doubt; see the notes after the results.", "values": {"unscreened_plasma_energy_of_free_electrons_eV": 5.36, "least_unscreened_plasma_energy_over_polarisations_eV": 4.15, "polarisation_of_plasmon_and_onset": "across c", "lowest_plasmon_eV": null, "interband_onset_eV": null, "reflectance_percent": {"450 nm": 44, "550 nm": 53, "633 nm": 66, "650 nm": 68}, "permittivity_at_633_nm": {"ε1": -9.1, "ε2": 10}, "dip_in_reflectance": {"wavelength_nm": 420, "reflectance_percent": 43}, "interband_ε2": {"0.5 eV": 52, "0.75 eV": 40, "1 eV": 38, "1.25 eV": 31, "1.5 eV": 25, "2 eV": 9.4, "3 eV": 10, "5 eV": 4.6}, "plasmonic_quality_−ε1/ε2_at_633_nm": 0.9, "colour_CIELAB": {"L*": 78, "a*": 7, "b*": 10, "C*": 13}, "sunlight_absorbed_by_an_opaque_piece_percent": 35, "daylight_through_a_10_nm_film_percent": 41, "width_of_hyperbolic_range_eV": 0.0, "absorption_of_a_small_sphere_in_water_um2_per_um3": {"400 to 700 nm": 24, "700 to 1350 nm": 4.0}, "mean_interband_ε2_from_800_to_2500_nm": 36}, "structure": {"cell": {"a": 4.19, "c": 4.201}, "sites": [["Ca", "1a", 0, 0, 0], ["Pd", "1c", 0.5, 0.5, 0], ["Au", "2e", 0, 0.5, 0.5]], "relaxed_in": "r²SCAN", "starting_structure": "a calculated one from the Alexandria database"}, "ground_state": {"method": "r²SCAN", "program": "dft", "energy_above_hull_meV_per_atom": 43, "magnetic_order": "none"}, "notes_on_the_results": {"notes": ["The free electrons' plasma energy is 5.36 eV (5.9 across c and 4.1 along c). The plasmon is given for light polarised across c, where the crystal conducts best. That polarisation's ε₁ first rises through zero at 8.56 eV, but with an ε₂ of 2.3 that is too damped to count as a plasmon. With such a loss a zero counts only if its width is under a fifth of its energy, and this one's width is 5.57 eV. That polarisation has no plasmon up to 24 eV.", "Up to 8 eV, the mean ε₂ of the transitions between bands has a local peak of 11 at 3.1 eV. For light polarised across c, the ε₂ of the transitions between bands is already over 1 at 0.3 eV, the lowest energy that is looked at, so no onset is given.", "The absorption of a small sphere of it in water has no strong, clear peak between 0.5 and 5 eV, but rises to 90 μm² per μm³ by 5 eV. The sphere's plasmon needs ε₁ near −3.5 and a small ε₂.", "From 6.24 eV to 8 eV, the highest that is looked at, ε₁ is negative for one polarisation and positive for another, and that is the widest of several such stretches. But to count as hyperbolic it has to be larger in size than ε₂ in both, and no such range is 0.05 eV wide. Within that stretch it comes nearest at 7.65 eV, where ε is −0.71 + 3.8i across c and 0.68 + 3.9i along c.", "The remaining notes are on the crystal's structure and ground state.", "Another structure of this formula, one from Alexandria in space group R-3m, lies 16 meV per atom below the crystal."]}, "run_times": {"this_property": ["r²SCAN single point with independent-particle optics (4 atoms, 810 k-points, 405-point k-mesh for the optics, 68 bands, k·p interpolation between the k-points): 23 s on 4 vCPUs (AMD EPYC)."]}}